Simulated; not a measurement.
{"formula": "RbC8", "space_group": "Fddd", "property": "relaxed structure and ground state", "method": {"name": "rVV10", "program": "VASP 6.6.1", "in_general": "The crystal is relaxed with density functional theory in VASP, a plane-wave PAW code, using rVV10, a nonlocal van der Waals functional, with spin. DFT starts from a learned potential's guess (PET-MAD or PET-OMat) where that lies near the starting structure, and from the starting structure too where the guess goes far. A few collinear magnetic orders are tried wherever a moment survives, and the relaxation keeps the starting symmetry unless such an order lowers it. All this is at 0 K, for perfectly ordered crystals, without zero-point energy, spin–orbit coupling or a Hubbard U. VASP gives the energies, forces and stresses, and our own optimiser moves the atoms and the cell, with the stress corrected for the finite cutoff."}, "structure": {"origin_choice": 2, "cell": {"a": 4.97, "b": 8.607, "c": 22.855}, "sites": [["Rb", "8a", 0.125, 0.125, 0.125], ["C", "32h", 0.1251, 0.2917, 0], ["C", "32h", 0.125, 0.2917, 0.5012]], "relaxed_in": "rVV10", "starting_structure": "a calculated one from the Alexandria database", "before_relaxation": {"space_group": "Fddd", "origin_choice": 2, "cell": {"a": 4.96, "b": 8.593, "c": 22.802}, "sites": [["Rb", "8a", 0.125, 0.125, 0.125], ["C", "32h", 0.125, 0.2916, 0], ["C", "32h", 0.1249, 0.2917, 0.501]]}}, "values": {"volume_Å3_per_atom": 13.58, "density_g_per_cm3": 2.47, "formation_energy_eV_per_atom": -0.033, "band_gap_eV": 0.0, "magnetic_order": "none"}, "notes_on_the_results": {"notes": ["Relaxed RbC₈: space group Fddd, 18 atoms in the primitive cell, 13.58 Å³ per atom, 2.47 g/cm³", "Neighbours: Rb has 12 C (8 at 3.20 and 4 at 3.22 Å). C1 has 3 C (2 at 1.43 and 1 at 1.44 Å) and 2 Rb at 3.20 Å. C2 has 3 C (1 at 1.43 and 2 at 1.44 Å) and 1 Rb at 3.22 Å.", "Formation energy: −0.033 eV per atom, from bcc Rb (space group Im-3m) and graphite (space group P6_3/mmc).", "Magnetism: no moments survive from a start with parallel spins.", "Band gap (rVV10): none, so it is a metal. The density of states at the Fermi level, averaged over about 0.1 eV, is 0.20 per eV per atom."]}, "run_times": {"this_calculation": ["The learned potential PET-MAD, first guess at the structure, which DFT may not use (18 atoms): 13 s on 4 vCPUs (AMD EPYC).", "VASP, rVV10 single point, 2 runs (18 atoms): 1.9 min (225 k-points) and 2.4 min (30 k-points, spin-polarised, light settings) on 32 vCPUs (AMD EPYC).", "The learned potential PET-OMat, finite-difference Hessian to precondition DFT's relaxation, 2 runs (18 atoms): 10 s each on 4 vCPUs (AMD EPYC).", "VASP, rVV10 relaxation, 2 runs (18 atoms, 4 steps): 3.4 min (96 k-points) and 4.3 min (225 k-points) on 32 vCPUs.", "VASP, rVV10 single point with band energies (18 atoms, 225 k-points, bands at 96 k-points): 2.6 min on 32 vCPUs (AMD EPYC).", "Together these used 7.8 vCPU-hours."]}}